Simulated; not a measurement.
{"formula": "Sr3Zn3Ga2", "space_group": "Cmcm", "property": "optical response and colour of a metal", "method": {"name": "r²SCAN", "program": "dft", "known_error": "In our tests on 21 metals, its reflectance near 633 nm missed the measured one by 4 percentage points in the median, but by 19 to 28 in copper, TiN and AuAl₂, and in an earlier test by 38 in VN."}, "notes": ["The spectrum is that of independent particles, without local fields or spin–orbit coupling. The free electrons' damping isn't calculated, but taken as 0.1 eV. The transitions between bands are smeared by 0.1 eV, and their lifetimes, which would smooth peaks and dips, are left out.", "A reflectance is a flat surface's at normal incidence, and the colour is that of its mirror reflection in daylight. They and ε are means over polarisations. The film is free-standing and has that mean ε, and the sunlight is AM1.5G. The sphere is far smaller than the wavelength, and a value for a range is a mean over photon energy. The dip is the lowest clear local minimum from 390 to 750 nm, and its place is only rough.", "The lowest plasmon is taken as the first energy at which ε₁ rises through zero with an ε₂ under 2, or under 5 if that zero is sharp. The strongest peak of energy loss can lie far higher. Over 8 eV ε₁ often grazes zero, so the plasmon can be many eV wide, and another zero could have counted. Its energy hasn't been tested against measurement."], "values": {"unscreened_plasma_energy_of_free_electrons_eV": 3.02, "least_unscreened_plasma_energy_over_polarisations_eV": 2.03, "polarisation_of_plasmon_and_onset": "along a", "lowest_plasmon_eV": 11.28, "interband_onset_eV": null, "reflectance_percent": {"450 nm": 49, "550 nm": 57, "633 nm": 59, "650 nm": 58}, "permittivity_at_633_nm": {"ε1": -3.6, "ε2": 19}, "dip_in_reflectance": {"wavelength_nm": 440, "reflectance_percent": 48}, "interband_ε2": {"0.5 eV": 55, "0.75 eV": 35, "1 eV": 25, "1.25 eV": 26, "1.5 eV": 24, "2 eV": 18, "3 eV": 10, "5 eV": 3.8}, "plasmonic_quality_−ε1/ε2_at_633_nm": 0.19, "colour_CIELAB": {"L*": 80, "a*": -1, "b*": 6, "C*": 6}, "sunlight_absorbed_by_an_opaque_piece_percent": 41, "daylight_through_a_10_nm_film_percent": 28, "width_of_hyperbolic_range_eV": 0.0, "absorption_of_a_small_sphere_in_water_um2_per_um3": {"400 to 700 nm": 21, "700 to 1350 nm": 5.6}, "mean_interband_ε2_from_800_to_2500_nm": 31}, "structure": {"cell": {"a": 4.665, "b": 11.101, "c": 15.699}, "sites": [["Sr", "4c", 0, 0.0938, 0.25], ["Sr", "8f", 0, 0.3934, 0.0997], ["Zn", "4c", 0, 0.7903, 0.25], ["Zn", "8f", 0, 0.1119, 0.0398], ["Ga", "8f", 0, 0.3085, 0.6022]], "relaxed_in": "r²SCAN", "starting_structure": "a calculated one from the Alexandria database"}, "ground_state": {"method": "r²SCAN", "program": "dft", "energy_above_hull_meV_per_atom": 18, "magnetic_order": "none"}, "notes_on_the_results": {"notes": ["The free electrons' plasma energy is 3.02 eV (3.5 along a, 2.0 along b and 3.3 along c). The plasmon is given for light polarised along a, where the crystal conducts best. That polarisation's ε₁ first rises through zero at 2.79 eV, but with an ε₂ of 9.7 that is too damped to count as a plasmon. The lowest zero that is sharp, or has little loss, is the plasmon at 11.28 eV.", "For light polarised along a, the ε₂ of the transitions between bands is already over 1 at 0.3 eV, the lowest energy that is looked at, so no onset is given. A clear window, in which it stays under 1 just above the plasmon, is looked for only where the plasmon lies under 5 eV.", "At 633 nm, by axis, ε is −3.6 + 15i along a, 2.0 + 28i along b and −9.2 + 14i along c. Depending on the polarisation, it reflects 54% along a, 58% along b and 64% along c, a contrast of 10 points.", "The absorption of a small sphere of it in water has no strong, clear peak between 0.5 and 5 eV, but rises to 128 μm² per μm³ by 5 eV. The sphere's plasmon needs ε₁ near −3.5 and a small ε₂.", "From 0.3 eV, the lowest energy that is looked at, to 1.99 eV, ε₁ is negative for one polarisation and positive for another, and that is the widest of several such stretches. But to count as hyperbolic it has to be larger in size than ε₂ in both, and no such range is 0.05 eV wide. Within that stretch it comes nearest at 1.21 eV, where ε is −0.56 + 23i along a, 14 + 28i along b and −15 + 29i along c."]}, "run_times": {"this_property": ["r²SCAN single point with independent-particle optics (16 atoms, 160 k-points, 40-point k-mesh for the optics, 236 bands, k·p interpolation between the k-points): 60 s on 16 vCPUs (AMD EPYC)."]}}